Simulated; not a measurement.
{"formula": "Cu2MgIn2S5", "space_group": "Cm", "property": "lattice thermal conductivity", "of": {"temperature_K": 600}, "method": {"name": "the phonons' Boltzmann equation with three-phonon, four-phonon and isotope scattering, and wave-like tunnelling between branches, on forces from r²SCAN", "program": "The DFT code, phono3py 4.13 and FourPhonon 1.3, with our own scripts for the force constants", "known_error": "In our tests near 300 K, some in PBEsol, crystals that were too anharmonic for this method or had imaginary modes came out at 0.3 to 4 times the measured value."}, "notes": ["The crystal is taken as perfectly ordered, and any mixing of its elements on one kind of site, as in a solid solution, would usually lower the conductivity, and greatly if their masses differ widely.", "An element's sites are numbered in the order in which the structure lists them.", "Wavevectors q are in the reciprocal axes of the conventional cell.", "The remaining notes are on the crystal's structure and ground state.", "r²SCAN puts Cu's and Ag's filled d levels too high, so such a compound's gap is typically 0.6 to 1.1 eV too narrow, and can close."], "caution": "Some of these results are doubtful; see the notes after them.", "structure": {"cell": {"a": 20.493, "b": 3.955, "c": 5.513, "beta": 105.53}, "sites": [["Cu", "2a", 0, 0, 0], ["Cu", "2a", 0.1956, 0, 0.1993], ["Mg", "2a", 0.4039, 0, 0.4137], ["In", "2a", 0.596, 0, 0.6058], ["In", "2a", 0.7974, 0, 0.8161], ["S", "2a", 0.0983, 0, 0.3319], ["S", "2a", 0.2946, 0, 0.5332], ["S", "2a", 0.4984, 0, 0.7833], ["S", "2a", 0.6975, 0, 0.9841], ["S", "2a", 0.904, 0, 0.1547]], "relaxed_in": "r²SCAN", "starting_structure": "a calculated one, made by putting other elements into a structure from the Materials Project or the Crystallography Open Database and relaxing it with the learned potential PET-OMat"}, "values": {"conductivity_W_per_m_K": null}, "ground_state": {"method": "r²SCAN", "program": "dft", "energy_above_hull_meV_per_atom": 23, "magnetic_order": "none"}, "notes_on_the_results": {"notes": ["The conductivity isn't settled, since in displacements as large as thermal motion's at 600 K the cubic forces are 30.8% of the harmonic ones, and we trust force constants of the lattice at rest only up to 30%. Its phonons' widths are on average 7.0% of their frequencies. The fitted force constants give no imaginary phonon.", "The solution itself came to 2.46 W/(m K), as a mean over directions. That and the figures below may be far off, and count as no values. In our tests, crystals that were too anharmonic mostly came out at 0.4 to 0.9 times their measured conductivities, but CuI at 4 times. The force constants were fitted to the forces in 142 randomly displaced supercells, with Born charges found by perturbation theory with r²SCAN.", "By direction, the solution came to 2.31 W/(m K) along a, 2.73 along b and 2.34 along c.", "The heat capacity is 1.88 MJ/(m³ K). In displacements as large as classical thermal motion's, the cubic forces are 31% of the harmonic ones. The strongest bonds set that figure, which says little of a loosely held atom. Over all the modes, most of which carry little heat, the phonons' widths are on average 7.0% of their frequencies. Four-phonon collisions make 28% of the scattering of those that carry the heat.", "Half of the heat is carried by phonons below 32 cm⁻¹, and nine tenths below 61, in a spectrum that reaches 394 and whose widest gap runs from 200 to 231. Half is carried by free paths of over 62 nm, in modes that hold 0.40% of the heat capacity. Half is carried by phonons that are faster than 2.4 km/s, and half by those that live longer than 23 ps. These medians follow whichever modes still carry the heat, so more scattering can raise them.", "By frequency, 19% of the heat is carried below 20 cm⁻¹, and from there, in steps of 10 cm⁻¹, the shares are 27, 20, 15, 9, 3, 1, 1 and 1%, with 4% above 100. By branch, counted from the lowest at each wavevector, the first 6 carry 35, 34, 17, 5, 1 and 1%, and the other 24 together 7%.", "These are the 8 modes with the largest shares of the heat on this mesh of 990 wavevectors, each with its number of equivalent wavevectors, its frequency, speed and lifetime, and their joint share: branch 2 at q = (0, 1/15, 1/11), ×4, 21 cm⁻¹, 3.1 km/s, 52 ps, 2.8%; branch 3 at q = (1/3, 0, 0), ×2, 28 cm⁻¹, 4.8 km/s, 35 ps, 2.5%; branch 3 at q = (0, 1/15, 0), ×2, 29 cm⁻¹, 5.0 km/s, 29 ps, 2.4%; branch 2 at q = (0, 0, 1/11), ×2, 15 cm⁻¹, 2.7 km/s, 110 ps, 2.4%; branch 1 at q = (0, 0, 1/11), ×2, 15 cm⁻¹, 2.8 km/s, 100 ps, 2.4%; branch 3 at q = (0, 0, 1/11), ×2, 27 cm⁻¹, 4.7 km/s, 33 ps, 2.2%; branch 2 at q = (1/3, 0, 0), ×2, 17 cm⁻¹, 3.0 km/s, 77 ps, 2.2%; branch 2 at q = (1/3, 1/15, 0), ×4, 23 cm⁻¹, 2.7 km/s, 53 ps, 2.1%. The modes nearest Γ also stand for the longer waves that the mesh misses, so their shares, and those of the lowest frequencies, depend on the mesh. The four-phonon rates are sampled at random, so the lifetime and share of a mode that is scattered mostly that way can be far off.", "It would be 38% higher without four-phonon scattering, the same with one isotope of each element, and the same by relaxation times, which treat every collision as resisting the flow. Tunnelling between modes gives 9% of it, or 0.22 W/(m K), which is left out of the shares of the heat above. Our own correction for the longest sound waves, which phono3py's mesh samples poorly, gives 15% of the conductivity. In grains of 100 nm, whose walls scatter every phonon, it is 1.54 W/(m K), or 63% as much. Of the heat in those grains, tunnelling aside, half is carried below 41 cm⁻¹ and nine tenths below 79, and the lowest three branches carry 78%. With the bulk crystal's tunnelling, the conductivity within such a grain is 1.36 W/(m K) along a, 1.91 along b and 1.35 along c. Tunnelling isn't calculated again for the mean values without four-phonon scattering, with one isotope of each element and in grains, but is held at 0.22 W/(m K).", "By the fitted force constants, the lowest optical mode at Γ is 47 cm⁻¹, moving the atoms mostly along b, with 63% of its kinetic energy on In (39% on In2 and 24% on In1), 20% on S and 15% on Cu (14% on Cu1); and the lowest mode of the waves that double the cell, at the zone-boundary point q = (1, 0, 0), is 27 cm⁻¹, moving the atoms mostly along b, with 48% of its kinetic energy on In (30% on In1 and 19% on In2), 26% on Cu (19% on Cu2) and 25% on S. Under 40 cm⁻¹ the fit can be off by tens of cm⁻¹, and can hide a weak instability.", "At 600 K its phonons are strongly damped. Heat then also shifts their frequencies, which is left out, and can change the value by a third or more.", "A separate calculation of its harmonic spectrum, by frozen waves, found no imaginary mode at its own wavevectors."]}, "run_times": {"this_property": ["Drawing of randomly displaced supercells: 2 s on 4 vCPUs (Intel Xeon).", "r²SCAN single point, 72 runs: from 11 s (40 atoms, 16 k-points) to 2.3 min (50 atoms, 28 k-points) on 16 vCPUs, summing to 36 min.", "r²SCAN single point, 37 runs: from 3 s (40 atoms, 36 k-points) to 4 s (50 atoms, 48 k-points) on one H100 GPU, summing to 2.2 min.", "r²SCAN single point, 37 runs: from 31 s (30 atoms, 28 k-points) to 5.0 min (50 atoms, 48 k-points) on 4 vCPUs, summing to 54 min.", "r²SCAN DFPT permittivity and Born charges with their ground state (10 atoms, 192 k-points, further k-points of its own for the field's response): 7 s on one H100 GPU.", "phono3py and FourPhonon, phonon Boltzmann transport with three-phonon scattering and randomly sampled four-phonon processes, after a fit of force constants to given forces (10 atoms, 990 three-phonon q-points): 6.8 min on 16 vCPUs (AMD EPYC).", "Together these used 15 vCPU-hours and 2.3 min of an H100."]}}